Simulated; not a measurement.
{"formula": "CoNi3Si8", "space_group": "Pm-3m", "property": "electron–phonon coupling and superconductivity", "method": {"name": "Harmonic phonons and their coupling to the electrons by linear response in r²SCAN, without spin–orbit coupling, and then the isotropic Eliashberg equations, with an assumed μ* of 0.13, the conventional value (arXiv:cond-mat/9604124), which we take at the phonons' root mean square energy", "program": "dft", "known_error": "In our tests on 39 superconductors it gave 0.3 to 5.5 times the measured transition temperature, and typically 1.3 times, on 20 its λ was typically 1.5 times the value inferred from experiment, and a few metals that hardly superconduct, or don't, got transitions of up to 12 K."}, "notes": ["The mesh of phonons stands for a supercell 16 Å wide. The electrons' smearing of 0.4 eV, with which the phonons were calculated, can hide a weak charge-density wave.", "A transition temperature of zero means that none was found down to 0.1 K."], "values": {"electron_phonon_coupling_lambda": 0.16, "lambda_by_the_element_that_moves": {"Co": 0.02, "Ni": 0.05, "Si": 0.09}, "three_lowest_branches_share_of_lambda_percent": 32, "most_strongly_coupled_share_of_the_zone_that_gives_half_of_lambda_percent": 38, "superconducting_temperature_K": 0.0, "superconducting_temperature_at_other_mu_star_K": {"0.10": 0, "0.16": 0}, "superconducting_temperature_anisotropic_K": 0.0, "sommerfeld_coefficient_with_phonon_enhancement_mJ_per_K2_per_mol_of_formula_units": 4.4, "states_of_both_spins_at_fermi_level_per_eV_per_atom": 0.13, "plasma_energy_eV": 4.8, "root_mean_square_fermi_speed_1e6_m_per_s": 0.91, "coupling_weighted_logarithmic_mean_phonon_energy_meV": 25, "coupling_weighted_root_mean_square_phonon_energy_meV": 33, "lambda_times_mean_square_phonon_energy_meV2": 180, "phonon_energy_below_which_half_of_lambda_lies_meV": 29, "highest_phonon_energy_meV": 56}, "structure": {"cell": {"a": 5.351}, "sites": [["Co", "1a", 0, 0, 0], ["Ni", "3c", 0, 0.5, 0.5], ["Si", "8g", 0.2481, 0.2481, 0.2481]], "relaxed_in": "r²SCAN", "starting_structure": "an ordered model of a disordered alloy, made by putting other elements into a structure from the Materials Project or the Crystallography Open Database and relaxing it with the learned potential PET-OMat"}, "ground_state": {"method": "r²SCAN", "program": "dft", "energy_above_hull_meV_per_atom": 0, "magnetic_order": "none"}, "notes_on_the_results": {"notes": ["With an eighth of the points on the mesh for the Fermi surface, λ comes out 5% higher. The density of states on the mesh for the Fermi surface is 4% below the converged one, so λ is probably about as much too low. The phonons' own mesh wasn't refined. The phonons were calculated directly at none of the wavevectors that would double the primitive cell, so an instability there could be missed."]}, "run_times": {"this_property": ["r²SCAN single point (12 atoms, 54 k-points): 6 s on 4 vCPUs (AMD EPYC).", "r²SCAN single point (12 atoms, 9×9×9 k-mesh): 5 s on 16 vCPUs (AMD EPYC).", "r²SCAN relaxation (12 atoms, 256 k-points, 2 steps): 7 s on 4 vCPUs (Intel Xeon Platinum 8488C).", "r²SCAN DFPT electron–phonon coupling with its ground state, Boltzmann resistivity and Eliashberg equations (12 atoms, 6×6×6 k-mesh, 3×3×3 q-mesh, 16×16×16 fine k- and q-mesh): 3.0 h on 60 vCPUs (Intel Xeon).", "Together these used 181 vCPU-hours."]}}